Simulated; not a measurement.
{"material": "amorphous As₂Se₃", "nominal_atomic_percent": {"As": 40.0, "Se": 60.0}, "how_its_cells_were_made": "A learned potential (a NEP) cooled 6 melts of about 100 atoms (starting temperature 1200 K) at 0.7 K/ps, under 0.3 GPa, and another, PET-MAD, annealed them. VASP, in r²SCAN+rVV10 without spin, then relaxed each glass's atoms and volume at 0 K. The melts were cooled under a load, which was chosen to bring six trial glasses near their measured densities. So fast a quench leaves more disorder than a real glass has, and the composition may really crystallise or unmix.", "cell": "Number 6 of 6. One cell's values scatter about the glass's.", "atoms_in_the_cell": {"As": 40, "Se": 60}, "structure": {"method": "A learned potential's quench, last relaxed in r²SCAN+rVV10 by our DFT code.", "cubic_cell_side_angstrom": 14.202, "positions_angstrom": {"As": [[3.77, 9.51, 12.38], [1.32, 11.87, 6.47], [1.5, 6.1, 7.45], [4.15, 11.93, 1.56], [5.9, 7.26, 0.38], [3.09, 0.75, 6.39], [4.67, 4.38, 1.93], [9.73, 5.31, 11.6], [11.89, 13.61, 1.26], [5.06, 7.71, 6.85], [7.06, 2.65, 0.06], [13.49, 3.4, 6.36], [8.22, 11.31, 11.39], [9.2, 0.24, 4.19], [11.59, 7.57, 13.25], [11.94, 10.73, 5.92], [1.08, 14.17, 12.36], [7.73, 13.09, 8.3], [9.94, 8.21, 4.97], [13.28, 5.55, 0.88], [3.65, 2.55, 12.39], [7.61, 11.72, 2.6], [10.6, 1.76, 8.16], [3.34, 6.88, 10.53], [11.56, 0.24, 4.97], [13.78, 0.06, 8.49], [8.16, 6.52, 2.7], [3.66, 8.82, 3.99], [1.69, 2.56, 3.61], [1.34, 8.45, 4.69], [4.99, 12.32, 10.06], [7.86, 4.89, 6.93], [10.5, 6.92, 8.36], [4.46, 12.32, 4.41], [7.94, 2.74, 10.61], [7.37, 3.56, 4.84], [1.49, 3.12, 9.84], [11.23, 9.7, 10.11], [11.55, 11.93, 12.73], [8.4, 0.62, 0.69]], "Se": [[13.94, 0.55, 1.83], [4.27, 6.65, 4.77], [5.73, 3.92, 6.54], [6.57, 11.0, 8.73], [5.86, 10.34, 1.59], [8.07, 1.53, 5.92], [4.57, 0.52, 4.48], [9.8, 2.93, 12.16], [1.07, 6.45, 9.8], [7.44, 5.1, 10.76], [12.76, 9.19, 11.96], [9.56, 1.85, 2.46], [10.91, 13.73, 7.19], [1.21, 3.14, 12.23], [11.76, 0.13, 13.16], [6.14, 12.18, 12.19], [12.87, 5.51, 12.71], [8.14, 6.31, 0.31], [1.06, 14.02, 5.39], [2.26, 10.55, 1.24], [11.1, 3.11, 6.2], [6.64, 13.87, 2.0], [5.83, 0.18, 9.05], [12.62, 11.41, 0.62], [9.2, 13.27, 10.28], [4.98, 2.1, 1.18], [2.62, 3.06, 5.79], [1.72, 0.69, 9.34], [11.0, 4.72, 1.09], [2.27, 4.46, 2.24], [9.31, 11.33, 13.55], [4.49, 6.01, 8.4], [9.6, 10.16, 6.36], [3.92, 3.18, 10.06], [7.43, 7.26, 6.61], [8.98, 8.79, 2.81], [13.6, 3.36, 3.94], [11.15, 4.97, 9.64], [0.74, 10.79, 4.39], [6.42, 1.64, 12.14], [3.7, 9.21, 9.97], [1.6, 8.48, 7.07], [12.21, 8.86, 4.48], [5.95, 8.22, 12.41], [2.12, 7.91, 12.83], [11.59, 12.2, 4.01], [1.49, 13.82, 0.59], [12.41, 8.4, 8.47], [10.24, 5.32, 3.23], [6.7, 11.58, 4.84], [13.34, 12.33, 10.03], [12.95, 7.93, 1.01], [12.57, 1.82, 9.58], [3.7, 11.71, 6.65], [1.06, 11.95, 11.32], [3.49, 0.07, 12.28], [2.93, 8.3, 1.68], [4.5, 5.39, 13.97], [13.35, 5.77, 6.76], [9.36, 8.17, 10.12]]}}, "density": {"method": "The volume that VASP's r²SCAN+rVV10 gave after the learned potential's quench.", "known_error": "It was about 4% under the measured density in 32 chalcogenide glasses and films.", "g_per_cm3": 4.48}, "thermal_conductivity": {"method": "Calculated by the harmonic theory of Allen and Feldman, in r²SCAN+rVV10 without spin, by our plane-wave PAW DFT code. That relaxed the cell's atoms again at its volume, to 0.003 eV/Å, and found its force constants by perturbation theory, at 300 eV and Γ. They were interpolated to 4×4×4 wavevectors, with the long-ranged forces of the Born charges. A mode's diffusivity sums its couplings to the others by the heat flux, and we gave that sum's delta function a Gaussian's standard deviation of 0.38 meV, which is four spacings of the lower half of the modes. The modes have Bose–Einstein statistics, and the structure is frozen at every temperature. Anharmonicity, the long free paths of sound waves, any electrons' heat and a film's interfaces are left out.", "known_error": "It usually reads low, and it failed its check on changes. For about 35 chalcogenide glasses and films at room temperature, it gave a median of about 0.75 of the measured value, and 0.6 to 1.15 for eight in ten. Most bulk selenides read about 0.7, as did Ge₂Sb₂Te₅, the best-measured film, while one laboratory's films and two Te-rich glasses mostly read high. It followed the changes among bulk Ge–Ga–Se glasses, but among like tellurides it did worse than assuming none. Other temperatures are unchecked, and many such glasses soften or crystallise below 600 K.", "at_300_k_w_per_m_k": 0.146, "along_x_y_and_z_at_300_k_w_per_m_k": [0.144, 0.148, 0.146], "by_temperature_w_per_m_k": {"100 K": 0.13, "150 K": 0.139, "200 K": 0.143, "250 K": 0.145, "300 K": 0.146, "400 K": 0.147, "500 K": 0.148, "600 K": 0.148}}, "dielectric_response": {"method": "Perturbation theory in r²SCAN+rVV10 by our DFT code, on one shifted k-point, with the ions' part from the harmonic modes at Γ. One soft mode can dominate that part in a cell.", "known_error": "These weren't checked against measurements, and defect levels in a quenched cell's gap can inflate them. In 99 chalcogenide cells the electronic constant was a median 6% above that of a method in VASP, and the static one 9%. In this cell, the program warned that the k-points may be too few for this response.", "electronic_dielectric_constant": 9.14, "static_dielectric_constant": 14.6, "mean_born_charges_e": {"As": 1.76, "Se": -1.18}}, "run_times": ["r²SCAN+rVV10 relaxation, perturbation theory with a field and Allen–Feldman sums in our DFT code (100 atoms): 1,009 s on 16 vCPUs (AMD EPYC)."]}